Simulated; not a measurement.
{"series": "recombinative desorption, as the site changes (reaction: Cl* + H* → HCl(g); crystal: Si₀.₇₅Ge₀.₂₅; face: (001)-2×1; cover of the other sites: none; site's atoms: Si and Ge; strain: that of growth on Si)", "what_changes": "the site", "about": "These values are gathered from the members' own records, and the series may have further members that aren't given here. A pair of members is compared in the methods that have both. The methods disagree on it if two put it in opposite orders, each by more than any stated margin, and it's otherwise too close to tell if one is within that margin. Signs are counted likewise. A percentage is null where the mean size is within the margin. Agreement between methods doesn't show that they're right.", "quantities": [{"quantity": "the largest rise on the whole way from the reactants to the products, any desorption included, in eV", "methods_and_checks": ["Plane-wave PAW DFT on slabs in the DFT code, with no zero-point terms. A learned potential proposed the structures, r²SCAN+rVV10 converged them, and any other method is a single point on those. This sort of step missed our check against measurements. Against 6 measured barriers to the desorption of H₂ from Si, Ge and diamond, and of HCl and HBr from Ge, with zero-point terms added and the lowest of our mechanisms for each, r²SCAN+rVV10 was off by 0.33 eV on average (15% of their mean size), and too high in 4. On the same structures the error was 0.34 eV (15%) in HSE06-D3(BJ), 0.43 eV (19%) in rev-vdW-DF2, 0.49 eV (21%) in RPBE. Of 8 differences over 0.3 eV between those cases, r²SCAN+rVV10 had the right sign in 8, and was off by 0.63 eV (39%) on average. Most of the references rest on desorption peaks with an assumed prefactor, and are uncertain by about 15%. The largest misses, on diamond, are each for one mechanism. RPBE has no dispersion term, so can put a state that dispersion binds, as it does a large adsorbed molecule, far too high. The methods' agreement is therefore also counted without it."], "members": [{"member": "at neighbouring atoms of two dimers in one row (Si–Cl and Ge–H)", "note": "No saddle was found.", "r²SCAN+rVV10": 2.19, "HSE06-D3(BJ)": 2.1, "rev-vdW-DF2": 1.88, "RPBE": 1.51}, {"member": "at the two atoms of one dimer (Si–Cl and Ge–H)", "note": "No saddle was found.", "r²SCAN+rVV10": 2.44, "HSE06-D3(BJ)": 2.38, "rev-vdW-DF2": 2.11, "RPBE": 1.81}], "agreement": {"margin": 0.03, "all methods but RPBE": {"on_each_member's_sign": {"agree": 2, "disagree": 0}, "on_each_pair's_order": {"agree": 1, "disagree": 0}}, "all methods": {"on_each_member's_sign": {"agree": 2, "disagree": 0}, "on_each_pair's_order": {"agree": 1, "disagree": 0}}, "HSE06-D3(BJ) against r²SCAN+rVV10": {"on_each_member's_sign": {"agree": 2, "disagree": 0}, "on_each_pair's_order": {"agree": 1, "disagree": 0}, "mean_difference": -0.075, "mean_absolute_difference_as_percent_of_the_mean_size": 3.2, "mean_absolute_difference_in_changes_between_members_as_percent_of_their_mean_size": 12.0}, "rev-vdW-DF2 against r²SCAN+rVV10": {"on_each_member's_sign": {"agree": 2, "disagree": 0}, "on_each_pair's_order": {"agree": 1, "disagree": 0}, "mean_difference": -0.32, "mean_absolute_difference_as_percent_of_the_mean_size": 13.8, "mean_absolute_difference_in_changes_between_members_as_percent_of_their_mean_size": 8.0}, "RPBE against r²SCAN+rVV10": {"on_each_member's_sign": {"agree": 2, "disagree": 0}, "on_each_pair's_order": {"agree": 1, "disagree": 0}, "mean_difference": -0.655, "mean_absolute_difference_as_percent_of_the_mean_size": 28.3, "mean_absolute_difference_in_changes_between_members_as_percent_of_their_mean_size": 20.0}}}, {"quantity": "the reaction energy, in eV", "methods_and_checks": ["Plane-wave PAW DFT on slabs in the DFT code, with no zero-point terms. A learned potential proposed the structures, r²SCAN+rVV10 converged them, and any other method is a single point on those. This sort of step missed our check against measurements. Against 6 measured barriers to the desorption of H₂ from Si, Ge and diamond, and of HCl and HBr from Ge, with zero-point terms added and the lowest of our mechanisms for each, r²SCAN+rVV10 was off by 0.33 eV on average (15% of their mean size), and too high in 4. On the same structures the error was 0.34 eV (15%) in HSE06-D3(BJ), 0.43 eV (19%) in rev-vdW-DF2, 0.49 eV (21%) in RPBE. Of 8 differences over 0.3 eV between those cases, r²SCAN+rVV10 had the right sign in 8, and was off by 0.63 eV (39%) on average. Most of the references rest on desorption peaks with an assumed prefactor, and are uncertain by about 15%. The largest misses, on diamond, are each for one mechanism. RPBE has no dispersion term, so can put a state that dispersion binds, as it does a large adsorbed molecule, far too high. The methods' agreement is therefore also counted without it."], "members": [{"member": "at neighbouring atoms of two dimers in one row (Si–Cl and Ge–H)", "r²SCAN+rVV10": 2.19, "HSE06-D3(BJ)": 2.1, "rev-vdW-DF2": 1.88, "RPBE": 1.51}, {"member": "at the two atoms of one dimer (Si–Cl and Ge–H)", "r²SCAN+rVV10": 2.44, "HSE06-D3(BJ)": 2.38, "rev-vdW-DF2": 2.11, "RPBE": 1.76}], "agreement": {"margin": 0.03, "all methods but RPBE": {"on_each_member's_sign": {"agree": 2, "disagree": 0}, "on_each_pair's_order": {"agree": 1, "disagree": 0}}, "all methods": {"on_each_member's_sign": {"agree": 2, "disagree": 0}, "on_each_pair's_order": {"agree": 1, "disagree": 0}}, "HSE06-D3(BJ) against r²SCAN+rVV10": {"on_each_member's_sign": {"agree": 2, "disagree": 0}, "on_each_pair's_order": {"agree": 1, "disagree": 0}, "mean_difference": -0.075, "mean_absolute_difference_as_percent_of_the_mean_size": 3.2, "mean_absolute_difference_in_changes_between_members_as_percent_of_their_mean_size": 12.0}, "rev-vdW-DF2 against r²SCAN+rVV10": {"on_each_member's_sign": {"agree": 2, "disagree": 0}, "on_each_pair's_order": {"agree": 1, "disagree": 0}, "mean_difference": -0.32, "mean_absolute_difference_as_percent_of_the_mean_size": 13.8, "mean_absolute_difference_in_changes_between_members_as_percent_of_their_mean_size": 8.0}, "RPBE against r²SCAN+rVV10": {"on_each_member's_sign": {"agree": 2, "disagree": 0}, "on_each_pair's_order": {"agree": 1, "disagree": 0}, "mean_difference": -0.68, "mean_absolute_difference_as_percent_of_the_mean_size": 29.4, "mean_absolute_difference_in_changes_between_members_as_percent_of_their_mean_size": 0.0}}}]}